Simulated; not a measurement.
{"formula": "MgIn2S4", "space_group": "Imma", "property": "relaxed structure and ground state", "method": {"name": "optB88-vdW", "program": "VASP 6.6.1", "in_general": "The crystal is relaxed with density functional theory in VASP, a plane-wave PAW code, using optB88-vdW, a nonlocal van der Waals functional, with spin. DFT starts from a learned potential's guess (PET-MAD or PET-OMat) where that lies near the starting structure, and from the starting structure too where the guess goes far. A few collinear magnetic orders are tried wherever a moment survives, and the relaxation keeps the starting symmetry unless such an order lowers it. All this is at 0 K, for perfectly ordered crystals, without zero-point energy, spin–orbit coupling or a Hubbard U. VASP gives the energies, forces and stresses, and our own optimiser moves the atoms and the cell, with the stress corrected for the finite cutoff.", "caveats": ["The real crystal is a cubic spinel that is mostly inverse, with Mg and In mixed on the octahedral sites. This is an ordered model of the wholly inverse one, in Imma, whose a and b axes lie at 45° to the cube's."]}, "structure": {"cell": {"a": 7.703, "b": 7.627, "c": 10.79}, "sites": [["Mg", "4a", 0, 0, 0], ["In", "4c", 0.25, 0.25, 0.25], ["In", "4e", 0, 0.25, 0.615], ["S", "8h", 0, 0.0116, 0.2404], ["S", "8i", 0.2262, 0.25, 0.0078]], "relaxed_in": "optB88-vdW", "starting_structure": "a guess, made by putting its elements into the structure of NiFe2O4 from the Materials Project", "before_relaxation": {"space_group": "Imma", "cell": {"a": 7.584, "b": 7.587, "c": 10.657}, "sites": [["Mg", "4a", 0, 0, 0], ["In", "4c", 0.25, 0.25, 0.25], ["In", "4e", 0, 0.25, 0.6225], ["S", "8h", 0, 0.0135, 0.2477], ["S", "8i", 0.2404, 0.25, 0.0084]]}}, "values": {"volume_Å3_per_atom": 22.64, "density_g_per_cm3": 4.0, "formation_energy_eV_per_atom": -0.926, "band_gap_eV": 0.86, "least_direct_gap_eV": 0.86, "magnetic_order": "none"}, "notes_on_the_results": {"notes": ["Relaxed MgIn₂S₄: space group Imma, 14 atoms in the primitive cell, 22.64 Å³ per atom, 4.00 g/cm³", "Neighbours: Mg has 6 S (4 at 2.58 and 2 at 2.60 Å) [MgS₆ octahedron, angles 85 to 95°]. In1 has 6 S (2 at 2.62 and 4 at 2.65 Å) [InS₆ octahedron, angles 85 to 95°]. In2 has 4 S (2 at 2.49 and 2 at 2.53 Å) [InS₄ tetrahedron, angles 104 to 116°]. S1 has 3 In (1 at 2.53 and 2 at 2.65 Å) and 1 Mg at 2.60 Å. S2 has 2 In at 2.49 and 2.62 Å and 2 Mg at 2.58 Å. The shortest Mg–Mg distance is 3.81 Å, Mg–In 3.82 Å and In–In 3.85 Å.", "Formation energy: −0.926 eV per atom, from hcp Mg (space group P6_3/mmc), tetragonal In (space group I4/mmm) and orthorhombic S₈ (space group Fddd).", "Magnetism: no moments survive from a start with parallel spins.", "Band gap (optB88-vdW): 0.86 eV, direct, at Γ."]}, "run_times": {"this_calculation": ["The learned potential PET-MAD, first guess at the structure, which DFT may not use (14 atoms): 12 s on 4 vCPUs (Intel Xeon).", "VASP, optB88-vdW single point, 2 runs (14 atoms): 73 s (16 k-points, spin-polarised, light settings) and 4.7 min (72 k-points) on 16 vCPUs.", "The learned potential PET-OMat, finite-difference Hessian to precondition DFT's relaxation (14 atoms): 10 s on 4 vCPUs (AMD EPYC).", "VASP, optB88-vdW relaxation (14 atoms, 3×3×3 k-mesh, 3 steps): 5.0 min on 16 vCPUs (AMD EPYC).", "VASP, optB88-vdW single point with band energies (14 atoms, 72 k-points, bands at 125 k-points): 8.6 min on 16 vCPUs (Intel Xeon).", "Together these used 5.2 vCPU-hours."]}}